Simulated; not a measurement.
{"formula": "SrYAu2Ge2", "space_group": "P-3m1", "property": "relaxed structure and formation energy", "method": {"name": "r²SCAN", "program": "our DFT code", "known_error": "On alloys and other crystals with few anions or none in our tests, it missed measured formation enthalpies by 0.05 eV per atom and volumes by 1.5% on average. Its competing phases and elements may have used any of our builds. Put on one zero, their energies agreed within 0.13 meV per atom in nine of ten, but about one magnetic run in fifty ended in another state."}, "notes": ["A learned potential took the relaxation's first steps, and DFT finished it. No distortion of lower symmetry was looked for, except any that an order of spins or orbitals brings, so the crystal may be unstable against one.", "The values with spin–orbit coupling rest on a further run, with no atom moved. All the others leave it out. In our tests on six compounds, our DFT code and VASP differed by 0.01 eV per atom on average in the coupling's effect on the formation energy.", "The hull is built from a list of measured and predicted phases of these elements, in the same method. Most of those were relaxed by a learned potential and then loosely by DFT, which in a few left the potential's cell as it was.", "In our tests the cohesive energies of 22 transition metals missed by 0.4 eV per atom on average, and a compound carries its elements' errors in proportion.", "The states at the Fermi level are averaged over about 0.1 eV.", "Our list of phases has no other structure of this formula, so none was compared."], "structure": {"cell": {"a": 4.386, "c": 8.405}, "sites": [["Sr", "1a", 0, 0, 0], ["Y", "1b", 0, 0, 0.5], ["Au", "2d", "1/3", "2/3", 0.2745], ["Ge", "2d", "1/3", "2/3", 0.7298]], "relaxed_in": "r²SCAN", "before_relaxation": {"source": "a calculated one from the Alexandria database", "space_group": "P-3m1", "cell": {"a": 4.518, "c": 7.969}, "sites": [["Sr", "1a", 0, 0, 0], ["Y", "1b", 0, 0, 0.5], ["Au", "2d", "1/3", "2/3", 0.2793], ["Ge", "2d", "1/3", "2/3", 0.7145]]}}, "values": {"formation_energy_eV_per_atom": -0.828, "energy_above_hull_meV_per_atom": 8, "cohesive_energy_eV_per_atom": 4.25, "band_gap_eV": 0.0, "states_at_fermi_level_per_eV_per_atom": 0.68, "unenhanced_sommerfeld_coefficient_mJ_per_K2_per_mol_of_atoms": 1.61, "density_g_per_cm3": 8.49, "volume_Å3_per_atom": 23.34, "magnetic_order": "none", "formation_energy_with_spin_orbit_eV_per_atom": -0.848, "band_gap_with_spin_orbit_eV": 0.0, "states_at_fermi_level_with_spin_orbit_per_eV_per_atom": 0.74, "dimensions_of_bonding": 3, "is_polar": false, "nearest_neighbours_Å": {"Au–Ge": 2.53, "Y–Au": 3.16, "Sr–Ge": 3.4}, "neighbours": {"Sr": "6 Ge at 3.40 Å and 6 Au at 3.43 Å", "Y": "6 Au at 3.16 Å and 6 Ge at 3.18 Å", "Au": "3 Ge at 2.53 Å, 3 Y at 3.16 Å and 3 Sr at 3.43 Å", "Ge": "3 Au at 2.53 Å, 3 Y at 3.18 Å and 3 Sr at 3.40 Å"}, "lowest_mixture_of_other_formulas": [{"formula": "SrAuGe", "space_group": "Imm2", "share_of_atoms": 0.5, "formation_energy_eV_per_atom": -0.752, "structure_is_from": "our own calculations"}, {"formula": "YAuGe", "space_group": "P6_3mc", "share_of_atoms": 0.5, "formation_energy_eV_per_atom": -0.919, "structure_is_from": "the Materials Project"}], "energy_above_that_mixture_meV_per_atom": 8}, "notes_on_the_results": {"notes": ["The formation energy is relative to fcc Sr (ferromagnetic in r²SCAN, unlike the real metal; the moments lower that metal by about 8 meV per Sr atom), hcp Y (ferromagnetic in r²SCAN, unlike the real metal; the moments lower that metal by about 40 meV per Y atom), fcc Au and diamond Ge.", "No lower state came from starting with parallel spins."]}, "run_times": {"relaxation_and_ground_state": ["The learned potential PET-MAD, first guess at the structure, which DFT may not use (6 atoms): 16 s on 4 vCPUs (AMD EPYC).", "Our DFT code, r²SCAN single point, 5 runs (6 atoms): from 6 s (243 k-points, light settings) to 11 s (726 k-points) on 4 vCPUs (AMD EPYC), summing to 45 s.", "Our DFT code, r²SCAN relaxation (6 atoms, 375 k-points, 7 steps): 19 s on 4 vCPUs (AMD EPYC).", "Our DFT code, r²SCAN relaxation (6 atoms, 726 k-points, 5 steps): 11 s on 16 vCPUs (AMD EPYC).", "Our DFT code, r²SCAN single point with band energies (6 atoms, 405 k-points, bands at 208 k-points): 18 s on 4 vCPUs (AMD EPYC).", "Our DFT code, r²SCAN single point with density of states (6 atoms, 196 k-points, 1,568-point k-mesh for the density of states): 13 s on 4 vCPUs (AMD EPYC).", "Our DFT code, r²SCAN+SOC single point with density of states (6 atoms, 196 k-points, 1,568-point k-mesh for the density of states): 12 s on 16 vCPUs (AMD EPYC).", "Together these used 14 vCPU-minutes."]}}